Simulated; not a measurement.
{"material": "amorphous Hf₉₀Zr₁₀ oxide", "nominal_atomic_percent": {"Hf": 30.0, "O": 66.67, "Zr": 3.33}, "how_its_cells_were_made": "The learned potential PET-MAD-S 1.6 cooled 6 melts of about 100 atoms (starting temperature 4200 to 4500 K) at 92 to 290 K/ps, with its pressure corrected to DFT's, to 45% of their starting temperature, and then to 300 K in a few ps. VASP, in r²SCAN+rVV10 without spin, then relaxed each glass's atoms and volume at 0 K. Springs kept the hot anions from pairing. So fast a quench leaves more disorder than a real glass has, and the composition may really crystallise or unmix.", "cell": "Number 6 of 6. One cell's values scatter about the glass's.", "atoms_in_the_cell": {"Hf": 30, "O": 66, "Zr": 3}, "structure": {"method": "A learned potential's quench, last relaxed in r²SCAN+rVV10 by our DFT code.", "cubic_cell_side_angstrom": 10.674, "positions_angstrom": {"Hf": [[5.98, 1.42, 6.01], [8.01, 0.7, 1.33], [6.03, 5.92, 0.53], [3.66, 4.22, 5.17], [3.54, 6.53, 2.16], [1.54, 1.74, 8.78], [3.69, 4.3, 9.29], [2.63, 7.73, 9.84], [5.02, 1.29, 9.81], [7.67, 9.07, 7.54], [4.16, 9.69, 7.42], [7.15, 4.2, 8.54], [0.39, 7.66, 2.12], [5.76, 9.13, 0.24], [0.85, 9.58, 6.88], [2.3, 3.34, 2.21], [0.19, 4.05, 4.7], [2.33, 10.52, 1.7], [5.19, 10.34, 3.43], [9.08, 1.78, 7.22], [0.02, 9.88, 10.09], [8.97, 4.14, 1.86], [7.18, 7.84, 3.06], [9.5, 7.3, 5.33], [5.65, 3.18, 2.38], [0.54, 4.97, 10.61], [5.03, 6.53, 7.28], [2.75, 1.09, 5.21], [8.7, 7.35, 10.07], [2.21, 7.1, 5.05]], "O": [[9.83, 8.47, 0.63], [3.17, 0.08, 3.56], [4.35, 7.41, 0.28], [9.51, 0.56, 0.17], [1.74, 6.44, 0.99], [4.31, 9.83, 1.57], [10.0, 3.52, 0.32], [7.51, 2.58, 1.52], [0.36, 6.64, 4.01], [6.65, 0.25, 10.42], [4.07, 6.4, 5.5], [4.27, 9.91, 9.57], [5.43, 6.93, 2.55], [0.89, 0.26, 5.24], [10.22, 6.18, 9.2], [5.72, 4.26, 4.37], [2.6, 8.9, 6.02], [2.84, 5.23, 3.48], [5.43, 0.66, 7.82], [5.73, 3.17, 9.4], [5.24, 5.66, 9.25], [9.73, 5.25, 6.12], [10.59, 0.57, 8.08], [8.35, 7.4, 6.95], [8.88, 3.92, 3.9], [1.72, 5.15, 5.86], [6.72, 5.41, 6.97], [9.21, 8.42, 3.43], [6.09, 1.42, 3.83], [5.77, 8.5, 6.97], [0.67, 9.68, 2.67], [7.22, 7.56, 0.93], [0.64, 7.42, 6.55], [4.73, 1.94, 1.04], [6.82, 9.78, 2.01], [8.91, 0.86, 3.11], [2.15, 5.85, 9.15], [3.7, 7.76, 8.15], [8.71, 3.04, 8.65], [10.14, 2.56, 5.83], [1.57, 1.59, 2.15], [9.71, 9.32, 5.85], [7.3, 2.94, 6.5], [1.61, 0.62, 10.37], [4.61, 10.6, 5.53], [7.69, 5.5, 9.98], [3.91, 4.66, 7.34], [4.47, 4.73, 1.21], [9.33, 8.98, 8.84], [2.44, 0.49, 7.29], [4.23, 2.43, 5.98], [9.78, 6.01, 1.26], [0.44, 4.07, 2.68], [7.77, 0.32, 6.65], [3.41, 2.32, 8.99], [1.41, 8.95, 8.73], [2.49, 7.89, 3.18], [7.83, 6.48, 4.42], [1.64, 8.89, 0.59], [6.23, 8.92, 4.32], [2.22, 3.8, 0.21], [0.9, 3.67, 8.46], [1.92, 2.92, 4.78], [7.03, 4.88, 1.94], [6.93, 8.31, 9.32], [3.89, 2.92, 3.36]], "Zr": [[7.46, 4.62, 5.17], [10.05, 10.33, 4.02], [0.55, 5.49, 7.55]]}}, "density": {"method": "The volume that VASP's r²SCAN+rVV10 gave after the learned potential's quench.", "known_error": "It was 4% from the measured density (root mean square) in 45 oxide glasses and dense films.", "g_per_cm3": 9.13}, "thermal_conductivity": {"method": "Calculated by the harmonic theory of Allen and Feldman, in r²SCAN+rVV10 without spin, by our plane-wave PAW DFT code. That relaxed the cell's atoms again at its volume, to 0.003 eV/Å, and found its force constants by perturbation theory, at 500 eV and Γ. They were interpolated to 4×4×4 wavevectors, with the long-ranged forces of the Born charges. A mode's diffusivity sums its couplings to the others by the heat flux, and we gave that sum's delta function a Gaussian's standard deviation of 1.1 meV, which is four spacings of the lower half of the modes. The modes have Bose–Einstein statistics, and the structure is frozen at every temperature. Anharmonicity, the long free paths of sound waves, any electrons' heat and a film's interfaces are left out.", "known_error": "It usually reads low, and it failed its check on films. For about 55 bulk oxide glasses at room temperature, it gave a median 0.8 of the measured value, and 0.65 to 1.1 for eight in ten. About a quarter of those were measured as diffusivities, which we multiplied by our own heat capacities. For 19 oxide and nitride films the median was 0.8 too, but that range was 0.5 to 1.6, and it predicted the changes between one laboratory's films no better than assuming none. In–Zn and In–Ga–Zn oxides read 0.45 to 0.75, and no oxide of Hf or Zr could be checked. Other temperatures are nearly unchecked, and the cold values can be much lower still, as Si₃N₄'s was at 100 K.", "at_300_k_w_per_m_k": 0.854, "along_x_y_and_z_at_300_k_w_per_m_k": [0.882, 0.845, 0.835], "by_temperature_w_per_m_k": {"100 K": 0.426, "150 K": 0.584, "200 K": 0.704, "250 K": 0.791, "300 K": 0.854, "400 K": 0.932, "500 K": 0.976, "600 K": 1.0}}, "dielectric_response": {"method": "Perturbation theory in r²SCAN+rVV10 by our DFT code, on a shifted 2×2×2 mesh, with the ions' part from the harmonic modes at Γ. One soft mode can dominate that part in a cell.", "known_error": "These weren't themselves checked against measurements. In 356 oxide cells both constants were a median 2% above those of a method in VASP, whose static constant erred by about 25% against measured oxides. That one was 1.6 to 1.8 times too high for five of nine films with much La or Zr, and only 0.4 to 0.6 of the four highest measured constants, those of Nb₂O₅, SrTa₂O₆, LaLuO₃ and a bismuth borate.", "electronic_dielectric_constant": 4.42, "static_dielectric_constant": 19.0, "mean_born_charges_e": {"Hf": 4.98, "O": -2.5, "Zr": 5.22}}, "notes_on_the_results": {"remarks": ["1 of the 6 melts showed Bragg peaks at first, and ended amorphous only when cooled again, faster."]}, "run_times": ["r²SCAN+rVV10 relaxation, perturbation theory with a field and Allen–Feldman sums in our DFT code (99 atoms): 795 s on 16 vCPUs (AMD EPYC)."]}